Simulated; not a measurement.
{"formula": "B6C", "space_group": "R-3m", "property": "electronic permittivity and Born charges", "method": {"name": "HSE06 perturbation theory, with the ions held, on the structure from r²SCAN", "program": "dft", "known_error": "In our tests of HSE06 on 19 crystals without moments, the electronic permittivity was typically 2% from the measured one, and at worst 35% too low."}, "notes": ["HSE06, or a U, can also open a gap in a crystal that is really a metal, and an insulator's response then doesn't apply to it.", "The structure's stability wasn't tested in HSE06."], "caution": "Some of these results are doubtful; see the notes after them.", "values": {"electronic_permittivity": null, "refractive_index": null, "principal_refractive_indices": null, "birefringence": null, "reflectance_below_the_gap": null, "electronic_polarisability_Å3_per_formula_unit": null, "electronic_permittivity_tensor": null, "born_charges_e": null}, "structure": {"cell": {"a": 5.541, "c": 12.218}, "sites": [["B", "18h", 0.1125, 0.8875, 0.3886], ["B", "18h", 0.1601, 0.8399, 0.1409], ["C", "6c", 0, 0, 0.1307]], "relaxed_in": "r²SCAN", "starting_structure": "a calculated one from the Open Quantum Materials Database"}, "ground_state": {"method": "r²SCAN", "program": "dft", "energy_above_hull_meV_per_atom": 54, "magnetic_order": "none"}, "notes_on_the_results": {"notes": ["The numbers that follow are only as calculated, and are too unsure to count as results. In HSE06 the least direct gap is under our limit of 0.3 eV, below which the response to a field may not be converged.", "Electronic permittivity ε∞, with the ions held: 11.87 in the plane of a and b and 7.09 along c, with a mean of 10.27. Well below the gap and above the vibrations, the mean gives a refractive index of 3.205, and the birefringence is 0.782, with the lower index for a field along c.", "Born charges in e, as means over directions: B1 −0.01 (principal values −0.50, +0.09 and +0.38), B2 −0.42 (principal values −1.54, −0.24 and +0.53), C +1.28 (principal values −0.06, +1.96 and +1.96).", "The crystal has no gap in r²SCAN, and a separate run found one of 0.13 eV in HSE06.", "Where the gap without exact exchange is narrow or closed, as it is here, HSE06's electronic permittivity can be far off."]}, "run_times": {"this_property": ["HSE06 single point (14 atoms, 80 k-points): 11 s on 16 vCPUs (AMD EPYC).", "HSE06 DFPT permittivity and Born charges with their ground state (14 atoms, 80 k-points, 2,240-point k-mesh for the field's response in a reduced basis, 3,456-point k-mesh for the sum of the electric susceptibility, 3×3×3 k-mesh for the exact exchange in that response): 8.0 min on 32 vCPUs (AMD EPYC).", "Together these used 4.3 vCPU-hours."]}}